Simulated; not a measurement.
{"formula": "Pr3Sn5", "space_group": "Cmcm", "property": "optical response and colour of a metal", "method": {"name": "r²SCAN", "program": "our DFT code", "known_error": "In our tests on 21 metals, its reflectance near 633 nm missed the measured one by 4 percentage points in the median, but by 19 to 28 in copper, TiN and AuAl₂, and in an earlier test by 38 in VN."}, "notes": ["The spectrum is that of independent particles, without local fields or spin–orbit coupling. The free electrons' damping isn't calculated, but taken as 0.1 eV. The transitions between bands are smeared by 0.1 eV, and their lifetimes, which would smooth peaks and dips, are left out.", "A reflectance is a flat surface's at normal incidence, and the colour is that of its mirror reflection in daylight. They and ε are means over polarisations. The film is free-standing and has that mean ε, and the sunlight is AM1.5G. The sphere is far smaller than the wavelength, and a value for a range is a mean over photon energy.", "The 4f electrons of Pr are held in the core, so every transition from or to them is missing.", "The lowest plasmon is taken as the first energy at which ε₁ rises through zero with an ε₂ under 2, or under 5 if that zero is sharp. The strongest peak of energy loss can lie far higher. Over 8 eV ε₁ often grazes zero, so the plasmon can be many eV wide, and another zero could have counted. Its energy hasn't been tested against measurement.", "The remaining notes are on the crystal's structure and ground state.", "A real form can lie above another if it is made at high pressure or temperature. DFT can also misrank two forms, as r²SCAN puts rutile above anatase, and hcp Co above bcc.", "Pr is calculated as trivalent, with its 4f electrons held in the core, so their moment and levels are left out. Its PAW file is pslibrary's, regenerated with an added f projector that was set by agreement with VASP.", "The ground state's values with spin–orbit coupling are our DFT code's without it, plus the changes that VASP finds in r²SCAN, since our DFT code can't add it with our PAW files that hold 4f electrons in the core."], "caution": "The crystal's structure or ground state is in some doubt; see the notes after the results.", "structure": {"cell": {"a": 10.327, "b": 8.25, "c": 10.68}, "sites": [["Pr", "4c", 0, 0.1384, 0.25], ["Pr", "8e", 0.3003, 0, 0], ["Sn", "4c", 0, 0.5277, 0.25], ["Sn", "8f", 0, 0.1765, 0.5486], ["Sn", "8g", 0.2101, 0.7849, 0.25]], "relaxed_in": "r²SCAN", "starting_structure": "a calculated one from the Materials Project"}, "values": {"unscreened_plasma_energy_of_free_electrons_eV": 2.49, "least_unscreened_plasma_energy_over_polarisations_eV": 2.32, "polarisation_of_plasmon_and_onset": "along c", "lowest_plasmon_eV": 13.33, "interband_onset_eV": null, "reflectance_percent": {"450 nm": 55, "550 nm": 55, "633 nm": 56, "650 nm": 56}, "permittivity_at_633_nm": {"ε1": 1.8, "ε2": 25}, "interband_ε2": {"0.5 eV": 64, "0.75 eV": 43, "1 eV": 34, "1.25 eV": 33, "1.5 eV": 29, "2 eV": 24, "3 eV": 18, "5 eV": 8.4}, "colour_CIELAB": {"L*": 79, "a*": 0, "b*": 0, "C*": 0}, "sunlight_absorbed_by_an_opaque_piece_percent": 42, "daylight_through_a_10_nm_film_percent": 19, "width_of_hyperbolic_range_eV": 0.0, "absorption_of_a_small_sphere_in_water_um2_per_um3": {"400 to 700 nm": 12, "700 to 1350 nm": 4.6}, "mean_interband_ε2_from_800_to_2500_nm": 38}, "ground_state": {"method": "r²SCAN", "program": "our DFT code", "energy_above_hull_meV_per_atom": 24, "magnetic_order_without_4f_moments": "none"}, "notes_on_the_results": {"notes": ["The free electrons' plasma energy is 2.49 eV (2.3 along a, 2.5 along b and 2.7 along c). The plasmon is given for light polarised along c, where the crystal conducts best. That polarisation's ε₁ first rises through zero at 1.04 eV, but with an ε₂ of 30 that is too damped to count as a plasmon. The lowest zero that is sharp, or has little loss, is the plasmon at 13.33 eV.", "For light polarised along c, the ε₂ of the transitions between bands is already over 1 at 0.3 eV, the lowest energy that is looked at, so no onset is given. A clear window, in which it stays under 1 just above the plasmon, is looked for only where the plasmon lies under 5 eV.", "At 633 nm, depending on the polarisation, it reflects 56% along a, 59% along b and 52% along c, a contrast of 8 points by the unrounded values.", "The absorption of a small sphere of it in water has no strong, clear peak between 0.5 and 5 eV, but rises to 61 μm² per μm³ by 5 eV. The sphere's plasmon needs ε₁ near −3.5 and a small ε₂.", "From 1.97 eV to 2.90 eV, ε₁ is negative for one polarisation and positive for another, and that is the widest of several such stretches. But to count as hyperbolic it has to be larger in size than ε₂ in both, and no such range is 0.05 eV wide. Within that stretch it comes nearest at 2.60 eV, where ε is −2.0 + 21i along a, −3.7 + 21i along b and 3.1 + 19i along c.", "The remaining notes are on the crystal's structure and ground state.", "The crystal lies 24 meV per atom above another structure of this formula, one built by analogy with a form of Pr₃Ge₅, in space group Fdd2."]}, "run_times": {"this_property": ["Our DFT code, r²SCAN single point with independent-particle optics (16 atoms, 144 k-points, 72-point k-mesh for the optics, 258 bands, k·p interpolation between the k-points): 70 s on 16 vCPUs (AMD EPYC)."]}}